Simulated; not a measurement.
{"formula": "Ti3CPN", "space_group": "P-3m1", "property": "orbital make-up of the electronic states", "method": {"name": "r²SCAN, with Löwdin's projections of the states", "program": "our DFT code", "known_error": "In our tests on 61 crystals, our DFT code and VASP agreed within 0.05 eV on a centre and 1 point on a share nine times in ten, but another choice of orbitals often changes a share by 10 to 60% of itself, and typically moves a centre by 0.1 eV, or by 0.3 for an early metal's d and 0.7 for a metal's p."}, "notes": ["Our DFT code projects the states on free atoms' orbitals, made orthogonal by Löwdin's method, and our own script averages over energy, so counts and shares are approximate.", "A shell's centre is the mean energy of the middle 80% of its filled states, over all its element's atoms, and its marks are the means around their 10% and 90% points. Its count includes its share of the bonds, so a formally empty shell has one too.", "What a shell has below the lowest energy that is counted, as in the 2s bands of N, O and F, is left out, so its count can be short.", "Energies are from the Fermi level, and states are counted down to −12 eV. A shell may have gaps between its marks, so its centre is a mean and needn't be a level. Weight in a distant band can pull a mark far out, and the centre too.", "Densities of states are of both spins, and are converged to about 5%, except beside narrow peaks and in dips. Those at the Fermi level are averaged over about 0.1 eV, so beside a steep edge they take in its tail.", "The rest of the states lies in shells that aren't named, such as most elements' outer s, or in no orbital, as between the atoms. Most metals' empty p shells aren't projected on, so their neighbours' counts and shares take in part of that weight."], "structure": {"cell": {"a": 3.13, "c": 16.238}, "sites": [["Ti", "1a", 0, 0, 0], ["Ti", "1b", 0, 0, 0.5], ["Ti", "2d", "1/3", "2/3", 0.1407], ["Ti", "2d", "1/3", "2/3", 0.354], ["C", "2d", "1/3", "2/3", 0.5779], ["P", "2c", 0, 0, 0.2459], ["N", "2d", "1/3", "2/3", 0.9256]], "relaxed_in": "r²SCAN", "starting_structure": "a calculated one from the Open Quantum Materials Database"}, "values": {"filled_shells": {"Ti 3d": {"electrons_per_atom": 2.7, "centre_eV": -3.25, "lower_mark_eV": -7.3, "upper_mark_eV": -0.6}, "C 2p": {"electrons_per_atom": 3.4, "centre_eV": -3.37, "lower_mark_eV": -5.0, "upper_mark_eV": -2.2}, "P 3p": {"electrons_per_atom": 3.7, "centre_eV": -3.76, "lower_mark_eV": -6.1, "upper_mark_eV": -1.2}, "N 2p": {"electrons_per_atom": 4.2, "centre_eV": -5.54, "lower_mark_eV": -6.9, "upper_mark_eV": -4.2}}, "states_at_the_fermi_level_per_eV_per_atom": 0.22, "mean_states_per_eV_per_atom_in_ranges_from_the_fermi_level": {"−1.5 to 0 eV": 0.3, "−0.3 to 0 eV": 0.23, "0 to 0.3 eV": 0.41, "0 to 1.5 eV": 0.54}, "shares_at_the_fermi_level_percent": {"Ti 3d": 83, "N 2p": 7, "P 3p": 5, "C 2p": 2, "the rest": 4}, "states_at_the_fermi_level_per_eV_per_atom_of_its_element": {"Ti 3d": 0.37, "C 2p": 0.028, "P 3p": 0.061, "N 2p": 0.089}}, "ground_state": {"method": "r²SCAN", "program": "our DFT code", "energy_above_hull_meV_per_atom": 65, "magnetic_order": "none"}, "notes_on_the_results": {"notes": ["Within 1.5 eV of the Fermi level the density of states, per eV and atom and averaged over about 0.1 eV, is highest (0.94) at the upper end of that range. Within 1.5 eV of the Fermi level it is lowest (0.19) at the lower end of that range."]}, "run_times": {"this_property": ["Our DFT code, r²SCAN single point with density of states (12 atoms, 507 k-points, 2,304-point k-mesh for the density of states): 15 s on 16 vCPUs (AMD EPYC)."]}}